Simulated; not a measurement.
{"formula": "Lu2SiO5", "space_group": "P2_1/c", "property": "a calculation that gave no result", "of": {"calculation": "the study of a defect", "settings": {"put": "vacancy", "on": "Si", "light": true}}, "method": {"name": "the study of a defect, for the crystal as relaxed in r²SCAN", "program": "VASP 6.6.1"}, "notes": ["The remaining notes are on the crystal's structure and ground state.", "A real form can lie above another if it is made at high pressure or temperature. DFT can also misrank two forms, as r²SCAN puts rutile above anatase, and hcp Co above bcc.", "The gap in r²SCAN is typically 20 to 30% too narrow, by our tests."], "caution": "The crystal's structure or ground state is in some doubt; see the notes after the results.", "structure": {"cell": {"a": 9.044, "b": 6.636, "c": 6.609, "beta": 101.55}, "sites": [["Lu", "4e", 0.0328, 0.1187, 0.2296], ["Lu", "4e", 0.3557, 0.141, 0.0082], ["Si", "4e", 0.2978, 0.5966, 0.0002], ["O", "4e", 0.1081, 0.1216, 0.925], ["O", "4e", 0.1152, 0.6455, 0.9769], ["O", "4e", 0.2884, 0.0599, 0.3023], ["O", "4e", 0.3565, 0.0632, 0.6842], ["O", "4e", 0.3993, 0.704, 0.5031]], "relaxed_in": "r²SCAN", "starting_structure": "a measured one from the Crystallography Open Database"}, "ground_state": {"method": "r²SCAN", "program": "our DFT code", "energy_above_hull_meV_per_atom": 19, "magnetic_order": "none"}, "notes_on_the_results": {"notes": ["It was stopped before it finished.", "The remaining notes are on the crystal's structure and ground state.", "The crystal lies 19 meV per atom above another structure of this formula, a measured one (COD 2300211) in space group C2/c."]}, "run_times": {"this_calculation": ["Our DFT code, r²SCAN single point (32 atoms, 24 k-points): 24 s on 4 vCPUs (AMD EPYC).", "Our DFT code, HSE06 single point with band energies (32 atoms, 18 k-points, bands at 2 k-points): 2.9 min on 16 vCPUs (AMD EPYC).", "Our DFT code, r²SCAN DFPT Γ-point phonons, permittivity and Born charges with their ground state (32 atoms, 24 k-points, further k-points of its own for the field's response): 2.2 min on 16 vCPUs (AMD EPYC).", "Our DFT code, r²SCAN single point with band energies (32 atoms, 54 k-points, bands at 4 k-points): 13 s on 16 vCPUs (AMD EPYC).", "pydefect, finite-size charge corrections, 49 runs: 2 to 4 s each on 4 vCPUs, summing to 1.9 min."]}}